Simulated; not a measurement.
{"formula": "Fe7Ga3", "space_group": "C2/m", "property": "orbital make-up of the electronic states", "method": {"name": "r²SCAN, with Löwdin's projections of the states", "program": "our DFT code", "known_error": "In our tests on 61 crystals, our DFT code and VASP agreed within 0.05 eV on a centre and 1 point on a share nine times in ten, but another choice of orbitals often changes a share by 10 to 60% of itself, and typically moves a centre by 0.1 eV, or by 0.3 for an early metal's d and 0.7 for a metal's p."}, "notes": ["Our DFT code projects the states on free atoms' orbitals, made orthogonal by Löwdin's method, and our own script averages over energy, so counts and shares are approximate.", "A shell's centre is the mean energy of the middle 80% of its filled states, over all its element's atoms, and its marks are the means around their 10% and 90% points. Its count includes its share of the bonds, so a formally empty shell has one too.", "Energies are from the Fermi level, and states are counted down to −12 eV, or −17 for Ga 4s and Ga 4p. A shell may have gaps between its marks, so its centre is a mean and needn't be a level. Weight in a distant band can pull a mark far out, and the centre too.", "Densities of states are of both spins, and are converged to about 5%, except beside narrow peaks and in dips. Those at the Fermi level are averaged over about 0.1 eV, so beside a steep edge they take in its tail.", "The rest of the states lies in shells that aren't named, such as most elements' outer s, or in no orbital, as between the atoms. Most metals' empty p shells aren't projected on, so their neighbours' counts and shares take in part of that weight.", "The remaining notes are on the crystal's structure and ground state.", "r²SCAN puts the magnetic metals Cr, Fe and Co too low in energy beside many of their compounds, so one that has been made can seem unstable, most of all where that element is among its competing phases.", "r²SCAN can give a metal moments that are too large, or that the real one lacks, and can choose the wrong order."], "values": {"filled_shells": {"Fe 3d": {"electrons_per_atom": 6.8, "centre_eV": -2.73, "lower_mark_eV": -4.7, "upper_mark_eV": -0.9}, "Ga 4s": {"electrons_per_atom": 1.2, "centre_eV": -7.53, "lower_mark_eV": -10.2, "upper_mark_eV": -2.7}, "Ga 4p": {"electrons_per_atom": 2.7, "centre_eV": -4.08, "lower_mark_eV": -7.8, "upper_mark_eV": -1.1}}, "states_at_the_fermi_level_per_eV_per_atom": 0.42, "mean_states_per_eV_per_atom_in_ranges_from_the_fermi_level": {"−1.5 to 0 eV": 0.75, "−0.3 to 0 eV": 0.51, "0 to 0.3 eV": 0.43, "0 to 1.5 eV": 0.68}, "shares_at_the_fermi_level_percent": {"Fe 3d": 72, "Ga 4p": 17, "Ga 4s": 3, "the rest": 9}, "states_at_the_fermi_level_per_eV_per_atom_of_its_element": {"Fe 3d": 0.43, "Ga 4s": 0.036, "Ga 4p": 0.23}}, "structure": {"cell": {"a": 13.772, "b": 3.43, "c": 5.352, "beta": 102}, "sites": [["Fe", "2a", 0, 0, 0], ["Fe", "4i", 0.1973, 0, 0.6004], ["Fe", "4i", 0.3992, 0, 0.191], ["Fe", "4i", 0.4028, 0, 0.6968], ["Ga", "2c", 0, 0, 0.5], ["Ga", "4i", 0.1977, 0, 0.1176]], "relaxed_in": "r²SCAN", "starting_structure": "a calculated one from the Open Quantum Materials Database"}, "ground_state": {"method": "r²SCAN", "program": "our DFT code", "energy_above_hull_meV_per_atom": 18, "magnetic_order": "ferromagnetic"}, "notes_on_the_results": {"notes": ["Within 1.5 eV of the Fermi level the density of states, per eV and atom and averaged over about 0.1 eV, is highest (1.15) at the lower end of that range. Within 1.5 eV of the Fermi level it is lowest (0.41) at +0.05 eV."]}, "run_times": {"this_property": ["Our DFT code, r²SCAN single point with density of states (10 atoms, 847 k-points, 5,200-point k-mesh for the density of states, spin-polarised): 2.7 min on 16 vCPUs (AMD EPYC)."]}}